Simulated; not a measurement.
{"formula": "BiMg2O2(PO4)", "space_group": "Pnma", "property": "effective masses", "method": {"name": "r²SCAN without spin–orbit coupling or phonons, as the bare bands' conductivity masses, averaged over each edge's carriers at 300 K", "program": "The DFT code and BoltzTraP2 26.3.1", "known_error": "Without spin–orbit coupling, masses in compounds of Tl, Pb, Bi, Po or At can be far off, and in our tests on two lead chalcogenides were about four times the measured ones or more."}, "notes": ["A carrier's mass is the harmonic mean over directions.", "The distance to the next band is the least at one k-point, among the states within 0.1 eV of the edge.", "Spin–orbit coupling on its heavy atoms can change the masses markedly.", "Values are capped at 50 mₑ. A heavier mass is only rough, and the interpolation's noise can make it far too light.", "Coordinates of k are in the reciprocal axes of the conventional cell.", "The remaining notes are on the crystal's structure and ground state.", "With spin–orbit coupling a gap in r²SCAN is usually too narrow, so it needn't be nearer the real one than the gap without."], "caution": "The crystal's structure or ground state is in some doubt; see the notes after the results.", "structure": {"cell": {"a": 11.901, "b": 5.286, "c": 7.808}, "sites": [["Bi", "4c", 0.0971, 0.25, 0.0088], ["Mg", "4c", 0.4011, 0.25, 0.1906], ["Mg", "4c", 0.4058, 0.25, 0.7984], ["P", "4c", 0.1983, 0.25, 0.4823], ["O", "4c", 0.2551, 0.25, 0.3068], ["O", "4c", 0.284, 0.25, 0.6274], ["O", "8d", 0.0045, 0.5019, 0.8281], ["O", "8d", 0.1245, 0.0077, 0.4946]], "relaxed_in": "r²SCAN", "starting_structure": "a calculated one from the Materials Project"}, "values": {"electron_mass_mₑ": 0.95, "electron_masses_by_direction_mₑ": {"along b": 0.48, "along c": 0.94, "along a": 47}, "electron_density_of_states_mass_mₑ": 2.5, "effective_density_of_conduction_states_at_300_K_per_cm3": 1e+20, "conduction_bottom_at": "near k = (0, 0, 0.47)", "distance_to_the_next_conduction_band_eV": 0.0, "hole_mass_mₑ": 2.7, "hole_masses_by_direction_mₑ": {"along b": 1.3, "along c": 3.0, "along a": "over 50"}, "hole_density_of_states_mass_mₑ": 13, "effective_density_of_valence_states_at_300_K_per_cm3": 1.1e+21, "valence_top_at": "near k = (0, 0.13, 0.49)", "distance_to_the_next_valence_band_eV": 0.0}, "ground_state": {"method": "r²SCAN", "program": "dft", "energy_above_hull_meV_per_atom": 0, "magnetic_order": "none"}, "notes_on_the_results": {"notes": ["The valence band comes within 0.02 eV of its top at a point near k = (0, 0, 0.47) too.", "Holes, whose edge lies at a point near k = (0, 0.13, 0.49): 1.31 mₑ along b, 2.98 along c and 58 along a, with a harmonic mean of 2.69. Their band comes within 0.02 eV of that edge at a point near k = (0, 0, 0.47), where the gap counts as direct. Their density-of-states mass, with all bands and valleys, is 12.7 mₑ. Two bands meet at the edge.", "The remaining notes are on the crystal's structure and ground state.", "The ground state's band edges weren't searched for again with spin–orbit coupling, so its gap with that may be too wide.", "Without spin–orbit coupling, a wide gap in r²SCAN of an oxide of Bi is typically within about 10% of the measured edge of absorption."]}, "run_times": {"this_property": ["r²SCAN single point with band energies, 6 runs (40 atoms, 24 k-points): from 18 s (bands at 30 k-points) to 61 s (bands at 320 k-points) on 16 vCPUs (AMD EPYC), summing to 4.5 min.", "r²SCAN single point with band energies (40 atoms, 24 k-points, bands at 1 k-point): 23 s on 4 vCPUs (AMD EPYC).", "BoltzTraP2, band interpolation and Boltzmann transport (40 atoms, 13 bands, 681 irreducible k-points): 17 s on 4 vCPUs (AMD EPYC).", "Together these used 74 vCPU-minutes."]}}